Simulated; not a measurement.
{"formula": "TaTe2", "space_group": "R3m", "property": "effective masses", "method": {"name": "r²SCAN+rVV10 without spin–orbit coupling or phonons, as the bare bands' conductivity masses, averaged over each edge's carriers at 300 K", "program": "The DFT code and BoltzTraP2 26.3.1", "known_error": "Our tests don't cover masses that fail their checks, or that are from a gap under 0.1 eV."}, "notes": ["Carrier masses, by BoltzTraP2 on the DFT code's bands in r²SCAN+rVV10 without spin–orbit coupling, whose gap is 0.06 eV. They are averaged over the carriers in all of a band edge's valleys at 300 K, with one relaxation time, and over magnetic domains. The figures in these notes are only a guide, and aren't given as values.", "The magnetic cell is 4 times as large as the crystal's primitive cell. That folds the bands, so the next band can be the same one, brought from another wavevector.", "The remaining notes are on the crystal's structure and ground state.", "r²SCAN+rVV10 can choose the wrong magnetic order, or give one to a crystal that really has none."], "caution": "Some of these results are doubtful; see the notes after them.", "structure": {"cell": {"a": 3.687, "c": 21.076}, "sites": [["Ta", "3a", 0, 0, 0], ["Te", "3a", 0, 0, 0.2473], ["Te", "3a", 0, 0, 0.4197]], "relaxed_in": "r²SCAN+rVV10", "starting_structure": "a calculated one from the Alexandria database"}, "values": {"electron_mass_mₑ": null, "hole_mass_mₑ": null}, "ground_state": {"method": "r²SCAN+rVV10", "program": "dft", "energy_above_hull_meV_per_atom": 21, "magnetic_order": "antiferromagnetic"}, "notes_on_the_results": {"notes": ["Electrons: 0.79 mₑ in the ab plane and 0.59 along c, with a harmonic mean of 0.71. Their density-of-states mass, with all bands and valleys, is 1.12 mₑ. At the edge's own wavevector, the next band of its spin lies 0.28 eV higher. Among the states within 0.1 eV of the edge, that vertical distance falls to about 0.20 eV.", "Holes: 0.87 mₑ in the ab plane and 0.60 along c, with a harmonic mean of 0.76. Their density-of-states mass, with all bands and valleys, is 3.66 mₑ. At the edge's own wavevector, the next band of its spin lies 0.23 eV lower. Among the states within 0.1 eV of the edge, that vertical distance falls to about 0.02 eV.", "With a gap under 0.1 eV the masses are unsure, since a slight error in the levels could close it, or change a light mass greatly.", "The remaining notes are on the crystal's structure and ground state.", "The crystal lies 21 meV per atom above another structure of this formula, one from the Materials Project in space group C2/m.", "In its magnetic order, a distortion strains the crystal by up to 0.3% and shifts atoms by up to 0.01 Å, which is averaged out in the structure that is given.", "Calculated moments can open a gap as narrow as this crystal's in one that is really a metal, as r²SCAN's do in TaSe₂, though a real gap may also be wider.", "The moments vanish in a run with spin–orbit coupling, so the magnetic order that is given may exist only without it."]}, "run_times": {"this_property": ["r²SCAN+rVV10 single point with band energies, 7 runs (12 atoms, 784 k-points, spin-polarised): from 57 s (bands at 56 k-points) to 2.7 min (bands at 320 k-points) on 16 vCPUs (AMD EPYC), summing to 14 min.", "BoltzTraP2, band interpolation and Boltzmann transport (12 atoms, 12 bands, 721 irreducible k-points): 35 s on 4 vCPUs (AMD EPYC).", "Together these used 3.8 vCPU-hours."]}}